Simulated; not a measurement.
{"material": "amorphous La₅₅Si₃₆Ba₉ oxide", "family": "amorphous high-κ oxides", "design": {"base": "La", "second": "Si", "second_percent": 36, "third": "Ba", "third_percent": 9, "fourth": null, "fourth_percent": 0, "nitrogen": 0}, "nominal_atomic_percent": {"Ba": 3.42, "La": 20.87, "O": 62.05, "Si": 13.66}, "method": "One cell of this glass, which learned potentials quenched from the melt and DFT then relaxed. One cell's values scatter about the glass's. Springs kept the hot anions from pairing. So fast a quench leaves more disorder than a real glass has, and the composition may really crystallise or unmix. VASP then calculated the cells in r²SCAN+rVV10 at one k-point, without spin. A cell counts as relaxed if no force is over 0.15 eV/Å. A learned potential proposes how the ions follow a strain or a field, and directions in which it slides are pinned. That can leave one cell's modulus a fifth too high. The moduli are Voigt's averages, an upper bound. Neighbours are counted within 1.32 times the cation's usual distance to its three nearest anions, and their means are over the cations. The mean bond length averages each kind of bond's median. The formation energy is from the elements' crystals and molecules, whose runs had their own cutoff and k-meshes, with no correction. The electrons' responses are plain r²SCAN's. The spectrum is of independent electrons on a finer mesh, with the empty bands raised by HSE06's shift. Tauc's line is fitted where α is 30,000 to 200,000 per cm, and no gap is given where it ends well below the cells' lowest transitions. The index is at 633 nm, from ε∞ in a finite field, with that spectrum's dispersion.", "check_against_measurements": {"summary": "Against measurements on dense films and bulk glasses of oxides and oxynitrides, this method's mean error, and its root-mean-square error in a change, were: density 1% low and 5% (45 cases); Young's modulus 18% low and 21% (29 cases); index 1% high and 3% (34 cases); dielectric constant κ 3% low and 37% (76 cases); Tauc gap 13% low and 23% (31 cases, and 1 with no value). Over amorphous materials of all sorts, they were 1% high and 2% for 50 bond lengths, and 1% high and 13% for 53 coordination numbers. No formation energy or thermal conductivity was compared.", "properties": {"density": {"bar": "met", "least_change_taken_as_resolved": "12%"}, "Young's modulus": {"bar": "missed, with an error in a change of 21% (23% among films), against a bar of 11% and 64% for predicting no change", "least_change_taken_as_resolved": "26%"}, "refractive index": {"bar": "missed, with an error in a change of 4.1% among films, against a bar of 3.5% and 19% for predicting no change", "least_change_taken_as_resolved": "7%"}, "dielectric constant κ": {"bar": "missed, with an error in a change of 37% (45% among films), against a bar of 15% and 90% for predicting no change", "least_change_taken_as_resolved": "57%"}, "Tauc gap": {"bar": "missed, with an error in a change of 23%, against a bar of 9% and 39% for predicting no change", "least_change_taken_as_resolved": "26%"}, "mean bond length": {"bar": "missed, with an error in a change of 2.7% among films, against a bar of 2% and 22% for predicting no change", "least_change_taken_as_resolved": "4%"}, "mean coordination number": {"bar": "missed, with an error in a change of 13% (15% among films), against a bar of 10% and 69% for predicting no change", "least_change_taken_as_resolved": "17%"}}}, "known_limit": "In the comparison with measurements, five of nine films with much La or Zr had a calculated κ of 1.6 to 1.8 times the measured one, though two of LaLuO₃ had a third too little. So a rise in κ that comes from adding either may not be real.", "atoms_in_the_cell": {"Ba": 3, "La": 22, "O": 64, "Si": 14}, "density_g_per_cm3": 5.203, "youngs_modulus_gpa": 74.194, "mean_coordination": 6.359, "mean_bond_length_angstrom": 2.353, "formation_energy_ev_per_atom": -3.513, "bulk_modulus_gpa": 70.032, "shear_modulus_gpa": 28.031, "failures": [], "structure_from_the_learned_potential": {"cubic_cell_side_angstrom": 11.616, "positions_angstrom": {"Ba": [[7.296, 5.258, 9.29], [1.436, 1.238, 2.312], [5.221, 10.012, 1.365]], "La": [[7.413, 7.091, 4.97], [10.717, 6.837, 11.03], [10.909, 1.832, 8.595], [10.42, 11.007, 11.159], [9.158, 3.125, 0.195], [1.815, 3.167, 5.958], [9.768, 8.631, 2.246], [4.895, 0.416, 6.801], [0.943, 7.245, 6.465], [10.319, 1.463, 4.824], [2.77, 5.317, 9.558], [1.964, 7.545, 2.317], [7.354, 10.794, 4.697], [4.043, 5.626, 5.596], [4.257, 8.633, 8.396], [6.752, 0.686, 10.071], [9.329, 9.361, 7.654], [11.304, 5.024, 3.41], [6.984, 3.289, 4.194], [1.661, 11.151, 6.438], [4.896, 3.08, 0.573], [2.86, 0.85, 10.143]], "O": [[4.013, 1.874, 2.512], [8.258, 0.682, 0.443], [0.221, 8.566, 3.821], [1.779, 5.125, 2.142], [5.602, 1.008, 4.438], [3.2, 1.911, 7.695], [10.15, 11.227, 1.871], [3.883, 3.108, 9.871], [5.214, 7.676, 6.15], [7.981, 1.681, 5.831], [0.909, 3.846, 8.511], [9.287, 3.998, 4.77], [0.33, 11.215, 4.439], [10.597, 1.624, 10.758], [2.6, 9.873, 1.61], [0.348, 2.843, 4.14], [2.143, 3.028, 0.393], [6.354, 6.425, 0.492], [11.438, 9.452, 6.253], [2.951, 1.004, 4.878], [6.086, 5.328, 4.605], [3.257, 7.834, 4.432], [4.765, 0.794, 11.365], [10.516, 4.252, 7.08], [0.303, 9.029, 0.654], [11.339, 3.777, 1.288], [6.948, 2.987, 10.915], [5.608, 9.23, 4.055], [1.188, 11.51, 0.109], [9.627, 9.948, 4.344], [1.058, 5.442, 11.23], [5.741, 2.16, 8.197], [1.531, 5.402, 5.177], [2.161, 9.527, 10.468], [4.697, 6.994, 10.064], [4.072, 5.171, 0.062], [4.252, 3.22, 4.839], [8.519, 1.379, 3.048], [10.114, 4.468, 9.674], [8.514, 1.844, 8.554], [4.026, 7.645, 1.025], [4.142, 11.013, 8.712], [11.077, 6.783, 1.773], [2.921, 6.729, 7.61], [4.265, 4.385, 7.664], [11.259, 9.063, 9.505], [10.198, 6.358, 5.437], [8.169, 7.889, 9.329], [1.889, 9.14, 7.935], [6.433, 9.585, 10.72], [9.653, 0.136, 6.981], [8.1, 5.443, 6.748], [7.757, 9.03, 6.116], [8.606, 10.459, 9.662], [11.58, 6.354, 8.509], [0.844, 11.319, 8.889], [3.9, 9.912, 6.039], [8.978, 8.822, 0.03], [8.767, 5.599, 0.254], [8.032, 6.867, 2.565], [7.077, 11.446, 7.463], [7.253, 4.31, 1.969], [7.661, 10.551, 2.397], [0.434, 1.484, 6.565]], "Si": [[11.193, 4.796, 8.515], [8.241, 0.945, 7.251], [7.599, 5.812, 1.392], [4.469, 8.714, 5.088], [4.349, 2.932, 8.332], [11.202, 9.788, 4.663], [4.179, 1.763, 4.098], [4.782, 6.622, 0.056], [7.929, 9.1, 10.399], [1.597, 9.966, 0.382], [8.615, 0.18, 1.944], [1.077, 9.712, 9.197], [9.48, 5.021, 6.045], [1.227, 4.303, 0.815]]}}, "structure_relaxed_by_dft": {"cubic_cell_side_angstrom": 11.595, "positions_angstrom": {"Ba": [[7.334, 5.084, 9.25], [1.454, 1.246, 2.312], [5.219, 9.984, 1.357]], "La": [[7.403, 7.089, 4.951], [10.662, 6.812, 10.984], [10.889, 1.841, 8.589], [10.395, 10.974, 11.143], [9.143, 3.079, 0.248], [1.805, 3.182, 5.966], [9.775, 8.61, 2.26], [4.896, 0.395, 6.808], [0.959, 7.26, 6.455], [10.318, 1.453, 4.782], [2.745, 5.314, 9.522], [1.974, 7.525, 2.319], [7.347, 10.79, 4.692], [4.033, 5.641, 5.55], [4.276, 8.635, 8.405], [6.722, 0.67, 10.031], [9.322, 9.337, 7.645], [11.293, 5.031, 3.409], [6.978, 3.294, 4.206], [1.666, 11.176, 6.438], [4.904, 3.083, 0.576], [2.865, 0.839, 10.16]], "O": [[4.042, 1.876, 2.511], [8.226, 0.635, 0.413], [0.229, 8.528, 3.854], [1.789, 5.115, 2.128], [5.61, 1.03, 4.476], [3.131, 1.785, 7.714], [10.143, 11.226, 1.873], [3.882, 3.107, 9.829], [5.22, 7.667, 6.149], [8.016, 1.675, 5.786], [0.9, 3.828, 8.492], [9.286, 4.001, 4.719], [0.36, 11.193, 4.435], [10.569, 1.611, 10.755], [2.603, 9.85, 1.633], [0.352, 2.855, 4.129], [2.151, 3.01, 0.379], [6.34, 6.382, 0.48], [11.426, 9.453, 6.275], [2.953, 1.01, 4.873], [6.068, 5.344, 4.56], [3.254, 7.836, 4.427], [4.774, 0.805, 11.372], [10.507, 4.263, 7.039], [0.286, 9.027, 0.674], [11.32, 3.758, 1.29], [6.939, 2.94, 10.895], [5.615, 9.224, 4.053], [1.195, 11.501, 0.13], [9.622, 9.954, 4.351], [1.044, 5.43, 11.197], [5.7, 2.264, 8.07], [1.521, 5.431, 5.146], [2.158, 9.52, 10.466], [4.661, 6.992, 10.044], [4.041, 5.157, 0.045], [4.231, 3.245, 4.824], [8.507, 1.43, 2.987], [10.081, 4.471, 9.641], [8.492, 1.899, 8.524], [4.028, 7.616, 1.051], [4.247, 11.006, 8.775], [11.056, 6.767, 1.77], [2.924, 6.753, 7.602], [3.939, 4.29, 7.528], [11.242, 9.039, 9.495], [10.127, 6.388, 5.434], [8.234, 7.82, 9.329], [1.912, 9.176, 7.922], [6.413, 9.486, 10.687], [9.651, 0.134, 6.994], [8.037, 5.363, 6.699], [7.742, 9.027, 6.121], [8.584, 10.415, 9.652], [11.576, 6.354, 8.486], [0.821, 11.325, 8.905], [3.902, 9.91, 6.045], [8.965, 8.79, 0.055], [8.752, 5.544, 0.258], [8.03, 6.841, 2.555], [7.068, 11.465, 7.455], [7.215, 4.278, 1.973], [7.652, 10.535, 2.41], [0.4, 1.503, 6.543]], "Si": [[11.17, 4.796, 8.485], [8.247, 0.971, 7.231], [7.58, 5.78, 1.388], [4.472, 8.711, 5.09], [4.245, 2.9, 8.267], [11.195, 9.772, 4.68], [4.185, 1.776, 4.102], [4.768, 6.603, 0.052], [7.926, 9.038, 10.383], [1.592, 9.953, 0.408], [8.597, 0.183, 1.93], [1.076, 9.711, 9.187], [9.448, 5.014, 6.011], [1.23, 4.289, 0.803]]}}, "run_times": ["melt and quench on the learned potential PET-MAD-S 1.6 (with VASP's single points, to correct its pressure), 6 runs (97 to 103 atoms): 4,680 to 7,318 s each on 4 vCPUs (AMD EPYC).", "r²SCAN+rVV10 relaxation in VASP, 6 runs (97 to 103 atoms): 533 to 2,693 s each on 16 vCPUs (AMD EPYC, Intel Xeon).", "r²SCAN response to a field in VASP, 4 runs (97 to 103 atoms): 1,653 to 3,620 s each on 16 vCPUs (AMD EPYC, Intel Xeon).", "r²SCAN+rVV10 force constants in VASP, 4 runs (97 to 103 atoms): 641 to 1,966 s each on 16 vCPUs (AMD EPYC, Intel Xeon).", "r²SCAN+rVV10 elastic constants in VASP, 6 runs (97 to 103 atoms): 1,445 to 2,737 s each on 16 vCPUs (AMD EPYC, Intel Xeon).", "HSE06 levels in VASP, 4 runs (97 to 103 atoms): 301 to 484 s each on 16 vCPUs (AMD EPYC, Intel Xeon).", "r²SCAN optical spectrum in VASP, 4 runs (97 to 103 atoms): 998 to 1,729 s each on 16 vCPUs (AMD EPYC, Intel Xeon)."]}